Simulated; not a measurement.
{"formula": "Ti4SnSe8", "space_group": "R-3m", "property": "magnetic ordering temperature, exchange couplings and magnons", "method": {"name": "r²SCAN linear response, with a classical Monte Carlo", "program": "The DFT code and UppASD 6.0.2"}, "notes": ["The spins are turned slightly, with all the electrons free to relax, and the energy is mapped on E = −Σ J e·e over pairs of unit vectors, so a positive J favours parallel spins.", "The Curie–Weiss temperature is much rougher than an ordering temperature, and can have the wrong sign where couplings compete.", "A coupling's neighbours are the number of such pairs that an atom of its first site has, on average.", "An element's sites are numbered as they come in the structure.", "The values leave out spin–orbit coupling.", "The remaining notes are on the crystal's structure and ground state.", "Without a U, r²SCAN can turn an insulating sulfide or selenide with moments into a metal, as r²SCAN did GaV₄S₈ in our tests, though most such metals had no gap in HSE06 either.", "r²SCAN can give a metal moments that are too large, or that the real one lacks, and can choose the wrong order."], "caution": "Some of these results are doubtful; see the notes after them.", "values": {"curie_temperature_K": 134, "mean_field_temperature_K": 255, "curie_weiss_temperature_K": 254, "model_keeps_the_order": true, "magnon_bandwidth_meV": 419, "mean_spins_with_what_they_induce_μB": {"Ti1": 0.71, "Ti2": 0.41}, "chief_couplings": [{"pair": "Ti1–Ti2", "distance_Å": 3.62, "neighbours": 6, "J_meV": 14.6}, {"pair": "Ti1–Ti2", "distance_Å": 6.26, "neighbours": 6, "J_meV": -0.7}, {"pair": "Ti1–Ti2", "distance_Å": 8.94, "neighbours": 12, "J_meV": 0.28}, {"pair": "Ti2–Ti2", "distance_Å": 3.62, "neighbours": 4, "J_meV": 7.2}, {"pair": "Ti2–Ti2", "distance_Å": 6.26, "neighbours": 4, "J_meV": -2.1}, {"pair": "Ti2–Ti2", "distance_Å": 7.23, "neighbours": 4, "J_meV": 1.0}, {"pair": "Ti2–Ti2", "distance_Å": 7.23, "neighbours": 2, "J_meV": -0.2}, {"pair": "Ti2–Ti2", "distance_Å": 10.85, "neighbours": 4, "J_meV": 0.9}, {"pair": "Ti1–Ti1", "distance_Å": 7.23, "neighbours": 6, "J_meV": 3.5}]}, "structure": {"cell": {"a": 7.232, "c": 21.107}, "sites": [["Ti", "3a", 0, 0, 0], ["Ti", "9e", 0.5, 0, 0], ["Sn", "3b", 0, 0, 0.5], ["Se", "6c", 0, 0, 0.2625], ["Se", "18h", 0.1655, 0.8345, 0.0724]], "relaxed_in": "r²SCAN", "starting_structure": "a calculated one from the Alexandria database"}, "ground_state": {"method": "r²SCAN", "program": "dft", "energy_above_hull_meV_per_atom": 29, "magnetic_order": "ferromagnetic", "kind_of_order_is_decided_in_this_method": false}, "notes_on_the_results": {"notes": ["In this calculation it is a metal.", "All of one atom's couplings add up to: Ti1 +92.6, Ti2 +51.5 meV. The model fades them out between 12 and 24 Å, and each sum is of the faded ones, though the chief couplings are given whole.", "In the model this order is stable against every small turn, so no spiral, canting or other order lies lower.", "Moments this small change their size as they turn, which the model leaves out, so the temperatures may be wrong by a factor of two or more.", "The magnons are from linear spin-wave theory without anisotropy, and the stiffness D of ħω = Dq² is 313 meV Å². That is an exchange stiffness A of 0.77 pJ/m. But the long waves depend too much on distant couplings for that to be given as a value. The higher magnons would be broadened by the electrons' spin flips. The model holds these small moments at a fixed size, so its magnons may be far off.", "The response is on a k-mesh of 320 points, with a smearing of 0.1 eV.", "A metal's distant couplings converge slowly. In our test on 142 metals of up to 16 atoms, by the force theorem, a k-mesh 1.5 times as fine, with the couplings faded out by 36 Å, changed the mean-field temperature by a median 1%. It changed those stiffnesses and magnon speeds that we would give as values by a median 3%, and one in ten by over 14%, and it reversed the order's stability against small turns in 9 of the metals.", "The remaining notes are on the crystal's structure and ground state.", "The magnetic order is undecided, since the lowest states are too close to rank with confidence."]}, "run_times": {"this_property": ["r²SCAN single point (13 atoms, 4×4×4 k-mesh, spin-polarised, light settings): 17 s on 4 vCPUs (AMD EPYC).", "r²SCAN single point with exchange couplings (13 atoms, 320 k-points, spin-polarised): 7.3 min on 16 vCPUs (Intel Xeon).", "UppASD, classical Heisenberg Monte Carlo temperature scan with the model's ground state and spin waves (4 spins and 1,444 couplings per cell, supercells of some thousands of spins): 7.1 min on 2 vCPUs (AMD EPYC).", "Together these used 2.2 vCPU-hours."]}}